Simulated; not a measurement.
{"formula": "RuOBr2", "space_group": "Immm", "property": "relaxed structure and formation energy", "method": {"name": "r²SCAN+rVV10", "program": "dft", "known_error": "On layered crystals in our tests, it missed measured formation enthalpies by 0.08 eV per atom and volumes by 1.9% on average. Its competing phases and elements may have used any of our builds. Put on one zero, their energies agreed within 0.13 meV per atom in nine of ten, but about one magnetic run in fifty ended in another state."}, "notes": ["A learned potential took the relaxation's first steps, and DFT finished it. No distortion of lower symmetry was looked for, except any that an order of spins or orbitals brings, so the crystal may be unstable against one.", "The hull is built from a list of measured and predicted phases of these elements, in the same method. Most of those were relaxed by a learned potential and then loosely by DFT, which in a few left the potential's cell as it was.", "In our tests the cohesive energies of 22 transition metals missed by 0.4 eV per atom on average, and a compound carries its elements' errors in proportion.", "The formation energy is relative to hcp Ru, O₂ molecules and solid Br₂.", "Our list of phases has no other structure of this formula, so none was compared.", "Its gap is called direct or indirect in the zone of the magnetic cell, which is twice as large as the crystal's primitive cell and folds its bands.", "Without a U, the gap in r²SCAN+rVV10 of a compound with moments on an open d shell can be several times too narrow.", "The calculation leaves out spin–orbit coupling, which is strong on Ru, and can change or remove the moments, and with them the order and any gap.", "r²SCAN+rVV10 can choose the wrong magnetic order, or give one to a crystal that really has none."], "values": {"formation_energy_eV_per_atom": -0.707, "energy_above_hull_meV_per_atom": 0, "cohesive_energy_eV_per_atom": 3.83, "band_gap_eV": 0.75, "gap_is_direct": false, "least_direct_gap_eV": 0.8, "density_g_per_cm3": 5.57, "volume_Å3_per_atom": 20.65, "magnetic_order": "antiferromagnetic", "kind_of_order_is_decided_in_this_method": true, "net_moment_μB_per_formula_unit": 0.0, "dimensions_of_bonding": 2, "is_polar": false, "nearest_neighbours_Å": {"Ru–O": 1.84, "Ru–Br": 2.53}, "neighbours": {"Ru": "2 O at 1.84 Å (180° apart) and 4 Br at 2.53 Å [RuO₂Br₄ octahedron, angles 86 to 94°]", "O": "2 Ru at 1.84 Å (180° apart)", "Br": "2 Ru at 2.53 Å (94° apart)"}, "shortest_distances_of_other_pairs_Å": {"Ru–Ru": 3.68}, "lowest_mixture_of_other_formulas": [{"formula": "RuBr4", "space_group": "Pbca", "share_of_atoms": 0.625, "formation_energy_eV_per_atom": -0.344, "structure_is_by_analogy": true}, {"formula": "RuO2", "space_group": "P4_2/mnm", "share_of_atoms": 0.375, "formation_energy_eV_per_atom": -1.236, "structure_is_from": "the Materials Project"}], "energy_above_that_mixture_meV_per_atom": -29}, "structure": {"cell": {"a": 3.679, "b": 3.714, "c": 12.091}, "sites": [["Ru", "2a", 0, 0, 0], ["O", "2b", 0, 0.5, 0.5], ["Br", "4j", 0.5, 0, 0.3575]], "relaxed_in": "r²SCAN+rVV10", "before_relaxation": {"source": "a calculated one from the Open Quantum Materials Database", "space_group": "Immm", "cell": {"a": 3.714, "b": 3.753, "c": 12.906}, "sites": [["Ru", "2a", 0, 0, 0], ["O", "2b", 0, 0.5, 0.5], ["Br", "4j", 0.5, 0, 0.3661]]}}, "notes_on_the_results": {"notes": ["Through its 2 O and 4 Br, Ru shares edges with 2 Ru, and corners with 2 Ru (Ru–O–Ru 180°).", "The strongest bonds, judged by their lengths, form layers, and the shortest contact between those is Br–Br at 3.69 Å."]}, "run_times": {"relaxation_and_ground_state": ["The learned potential PET-MAD, first guess at the structure, which DFT may not use (4 atoms): 12 s on 4 vCPUs (AMD EPYC).", "r²SCAN+rVV10 single point, 9 runs: from 4 s (4 atoms, 336 k-points, light settings) to 13 s (4 atoms, 100 k-points, spin-polarised) on 4 vCPUs, summing to 72 s.", "r²SCAN+rVV10 single point, 3 runs (8 atoms, spin-polarised, light settings): from 4 s to 7 s (both of those: 240 k-points) on 16 vCPUs, summing to 17 s.", "r²SCAN+rVV10 relaxation, 3 runs (4 atoms): from 14 s (480 k-points, 6 steps) to 18 s (480 k-points, 5 steps) on 4 vCPUs, summing to 47 s.", "r²SCAN+rVV10 relaxation, 8 runs: from 5 s (8 atoms, 288 k-points, spin-polarised, 2 steps) to 44 s (4 atoms, 2,688 k-points, spin-polarised, 6 steps) on 16 vCPUs, summing to 1.9 min.", "r²SCAN+rVV10 relaxation, 6 runs (spin-polarised): from 81 s (8 atoms, 120 k-points, 8 steps) to 12 min (4 atoms, 2,688 k-points, 9 steps) on 16 vCPUs, summing to 29 min.", "r²SCAN+rVV10 single point, 4 runs (spin-polarised): from 34 s (4 atoms, 2,688 k-points) to 61 s (8 atoms, 216 k-points) on 16 vCPUs, summing to 3.0 min.", "r²SCAN+rVV10 single point with band energies, 3 runs (8 atoms, 288 k-points, spin-polarised): from 5 s (bands at 15 k-points) to 28 s (bands at 237 k-points) on 16 vCPUs, summing to 39 s.", "Together these used 9.5 vCPU-hours."]}}